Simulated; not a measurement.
{"formula": "CuTi4S8", "space_group": "R-3m", "property": "relaxed structure and formation energy", "method": {"name": "r²SCAN", "program": "dft", "known_error": "On compounds other than oxides and halides in our tests, it missed measured formation enthalpies by 0.06 eV per atom and volumes by 1.6% on average. Its competing phases and elements may have used any of our builds. Put on one zero, their energies agreed within 0.13 meV per atom in nine of ten, but about one magnetic run in fifty ended in another state."}, "notes": ["A learned potential took the relaxation's first steps, and DFT finished it. No distortion of lower symmetry was looked for, except any that an order of spins or orbitals brings, so the crystal may be unstable against one.", "The hull is built from a list of measured and predicted phases of these elements, in the same method. Most of those were relaxed by a learned potential and then loosely by DFT, which in a few left the potential's cell as it was.", "In our tests the cohesive energies of 22 transition metals missed by 0.4 eV per atom on average, and a compound carries its elements' errors in proportion.", "The states at the Fermi level are averaged over about 0.1 eV.", "A label such as Ti1 counts that element's sites, in the structure's order.", "The formation energy is relative to fcc Cu, ω-Ti (lower in r²SCAN than its usual form) and orthorhombic S₈."], "values": {"formation_energy_eV_per_atom": -1.356, "energy_above_hull_meV_per_atom": 71, "cohesive_energy_eV_per_atom": 4.91, "band_gap_eV": 0.0, "states_at_fermi_level_per_eV_per_atom": 0.47, "unenhanced_sommerfeld_coefficient_mJ_per_K2_per_mol_of_atoms": 1.12, "density_g_per_cm3": 3.5, "volume_Å3_per_atom": 18.68, "magnetic_order": "none", "dimensions_of_bonding": 3, "is_polar": false, "nearest_neighbours_Å": {"Ti–S": 2.42, "Cu–S": 2.51}, "neighbours": {"Cu": "6 S at 2.51 Å [CuS₆ octahedron, angles 85 to 95°]", "Ti1": "6 S at 2.45 Å [TiS₆ octahedron]", "Ti2": "6 S (2 at 2.42 and 4 at 2.44 Å) [TiS₆ octahedron]", "S1": "3 Ti at 2.42 Å", "S2": "3 Ti (2 at 2.44 and 1 at 2.45 Å) and 1 Cu at 2.51 Å"}, "shortest_distances_of_other_pairs_Å": {"Ti–Ti": 3.42, "Cu–Ti": 3.59}, "lowest_mixture_of_other_formulas": [{"formula": "CuTi3S6", "space_group": "P3m1", "share_of_atoms": 0.769, "formation_energy_eV_per_atom": -1.402, "structure_is_from": "the Materials Project"}, {"formula": "TiS2", "space_group": "P-3m1", "share_of_atoms": 0.231, "formation_energy_eV_per_atom": -1.498, "structure_is_from": "the Materials Project"}], "energy_above_that_mixture_meV_per_atom": 68}, "structure": {"cell": {"a": 6.836, "c": 17.998}, "sites": [["Cu", "3a", 0, 0, 0], ["Ti", "3b", 0, 0, 0.5], ["Ti", "9d", 0.5, 0, 0.5], ["S", "6c", 0, 0, 0.2449], ["S", "18h", 0.166, 0.834, 0.0871]], "relaxed_in": "r²SCAN", "before_relaxation": {"source": "a calculated one from the Alexandria database", "space_group": "R-3m", "cell": {"a": 6.812, "c": 18.362}, "sites": [["Cu", "3a", 0, 0, 0], ["Ti", "3b", 0, 0, 0.5], ["Ti", "9d", 0.5, 0, 0.5], ["S", "6c", 0, 0, 0.2443], ["S", "18h", 0.1657, 0.8343, 0.0876]]}}, "notes_on_the_results": {"notes": ["Through its 6 S, Cu shares edges with 6 Ti, and corners with 6 Ti. Through its 6 S, Ti1 shares edges with 6 Ti, and corners with 6 Cu. Through its 6 S, Ti2 shares edges with 2 Cu and 6 Ti.", "The crystal lies 71 meV per atom above another structure of this formula, one built by analogy with a form of CuZr₄S₈, in space group F-43m. That structure has a formation energy of −1.427 eV per atom and 18.8 Å³ per atom, and is listed with 13 atoms in its primitive cell. On its own mesh of k-points, that structure's gap is zero in r²SCAN.", "No lower state came from starting with parallel or opposed spins."]}, "run_times": {"relaxation_and_ground_state": ["The learned potential PET-MAD, first guess at the structure, which DFT may not use (13 atoms): 10 s on 4 vCPUs (Intel Xeon).", "r²SCAN single point, 8 runs (13 atoms): from 7 s (5×5×5 k-mesh, light settings) to 18 s (5×5×5 k-mesh, spin-polarised, light settings) on 4 vCPUs, summing to 96 s.", "r²SCAN single point, 3 runs (26 atoms, spin-polarised, light settings): from 17 s to 21 s (both of those: 100 k-points) on 16 vCPUs (AMD EPYC), summing to 55 s.", "r²SCAN relaxation (13 atoms, 196 k-points, 5 steps): 11 s on 16 vCPUs (AMD EPYC).", "r²SCAN single point with band energies (13 atoms, 6×6×6 k-mesh, bands at 111 k-points): 12 s on 16 vCPUs (AMD EPYC).", "Together these used 28 vCPU-minutes."]}}